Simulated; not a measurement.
{"formula": "MgTiO3", "space_group": "R-3", "property": "the optical frequencies, with the atoms that move in each", "method": {"name": "lattice dynamics at Γ, starting from the crystal as relaxed in HSEsol", "program": "our DFT code", "run_in": "HSEsol", "as_run": ["Our DFT code calculated the vibrations at Γ by perturbation theory in HSEsol, for the relaxed crystal. The force constants come from a coarser k-mesh than usual, and are corrected by the change that r²SCAN shows between the two."], "in_general": "The harmonic frequencies at the zone centre of the primitive cell are calculated in the ground state's own method and magnetic order, for a metal or an insulator. They leave out the longitudinal shift, anharmonicity and the rest of the zone, so they can't show that a crystal is stable. Against 15 or more crystals' measurements, r²SCAN's and HSE06's highest frequency was typically 2 or 3% off, more if soft. Our DFT code gives the force constants, or VASP the forces on displaced atoms, from which our own scripts take them. The scripts impose the crystal's symmetry and the acoustic sum rule, and find the modes."}, "notes": ["Our DFT code calculated the vibrations at Γ by perturbation theory in HSEsol, for the relaxed crystal. The force constants come from a coarser k-mesh than usual, and are corrected by the change that r²SCAN shows between the two."], "structure": {"cell": {"a": 5.012, "c": 13.755}, "sites": [["Mg", "6c", 0, 0, 0.1447], ["Ti", "6c", 0, 0, 0.355], ["O", "18f", 0.0181, 0.3731, 0.9204]], "relaxed_in": "HSEsol", "starting_structure": "a measured one from the Crystallography Open Database"}, "values": {"lowest_optical_vibration_at_Γ_in_cm⁻¹": 232, "highest_vibration_at_Γ_without_the_longitudinal_shift_in_cm⁻¹": 736}, "notes_on_the_results": {"notes": ["Optical vibrations at Γ in cm⁻¹, each with the element that has the largest share of its kinetic energy: 232 (76% Ti), 282 (×2, 37% O), 290 (×2, 88% O), 312 (56% O), 314 (73% Mg), 333 (×2, 49% Mg), 335 (×2, 40% Ti), 366 (×2, 42% O), 403 (97% O), 418 (53% O), 457 (×2, 93% O), 500 (×2, 64% O), 510 (99% O), 529 (57% O), 561 (×2, 87% O), 659 (×2, 85% O), 736 (99% O), 736 (93% O). In a polar crystal these are the transverse frequencies.", "Each element's frequency in cm⁻¹, if one of its atoms moved in every primitive cell, all in step, with the other atoms held, as a root mean square over sites and directions: Mg 327, Ti 366 and O 484. The root mean square of all the frequencies at Γ, with the three acoustic ones as zero, is 435 cm⁻¹."]}, "run_times": {"this_calculation": ["Our DFT code, HSEsol DFPT Γ-point phonons with their ground state (10 atoms, 4×4×4 k-mesh): 5.9 min on 16 vCPUs (Intel Xeon).", "Our DFT code, r²SCAN DFPT Γ-point phonons with their ground state, 2 runs (10 atoms): 37 s (4×4×4 k-mesh) and 2.2 min (98 k-points) on 16 vCPUs (Intel Xeon).", "Together these used 2.3 vCPU-hours."]}}